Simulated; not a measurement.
{"formula": "C12H8AgN3O3S", "space_group": "P-1", "property": "refractive index and optical absorption", "method": {"name": "r²SCAN+rVV10 by independent particles, moved to HSE06's gap, without excitons, local fields, phonons or spin–orbit coupling", "program": "dft", "known_error": "In our tests on 54 crystals with direct gaps over 1.2 eV, it missed the refractive index measured below the gap by 3% on average, while Abbe numbers were about a quarter too high, and absorption near the edge was often only half the measured."}, "notes": ["Local fields would lower the index and the absorption most for light polarised perpendicular to its chains.", "The onsets share the error of HSE06's gap. In our tests on 80 compounds of Cu or Ag, HSE06 missed the measured gap by 0.35 eV on average, and was usually too narrow.", "Coordinates of k are in the reciprocal axes of the conventional cell.", "The remaining notes are on the crystal's structure and ground state.", "r²SCAN+rVV10 puts Cu's and Ag's filled d levels too high, so such a compound's gap is typically 0.6 to 1.1 eV too narrow, and can close."], "structure": {"cell": {"a": 8.37, "b": 8.78, "c": 9.362, "alpha": 102.97, "beta": 113.65, "gamma": 101.59}, "sites": [["Ag", "2i", 0.17, 0.3468, 0.3688], ["C", "2i", 0.0653, 0.8172, 0.0141], ["C", "2i", 0.1073, 0.8194, 0.1764], ["C", "2i", 0.1759, 0.3935, 0.0445], ["C", "2i", 0.181, 0.9348, 0.9884], ["C", "2i", 0.2605, 0.9387, 0.3144], ["C", "2i", 0.3198, 0.2205, 0.6667], ["C", "2i", 0.3325, 0.0538, 0.126], ["C", "2i", 0.3517, 0.5275, 0.1399], ["C", "2i", 0.3711, 0.0567, 0.2872], ["C", "2i", 0.3982, 0.6524, 0.0792], ["C", "2i", 0.4366, 0.2199, 0.8214], ["C", "2i", 0.4809, 0.5333, 0.2941], ["O", "2i", 0.1079, 0.8182, 0.5679], ["O", "2i", 0.1432, 0.6201, 0.6691], ["O", "2i", 0.2487, 0.6566, 0.4969], ["N", "2i", 0.0945, 0.3054, 0.1077], ["N", "2i", 0.1671, 0.6985, 0.5785], ["N", "2i", 0.3592, 0.3435, 0.6112], ["H", "2i", 0.1484, 0.9306, 0.8625], ["H", "2i", 0.1899, 0.1219, 0.5858], ["H", "2i", 0.2893, 0.9379, 0.4375], ["H", "2i", 0.3048, 0.6509, 0.9578], ["H", "2i", 0.4237, 0.1487, 0.111], ["H", "2i", 0.3975, 0.1179, 0.8605], ["H", "2i", 0.4569, 0.4337, 0.3417], ["H", "2i", 0.4905, 0.1524, 0.3918], ["S", "2i", 0.0588, 0.3379, 0.83]], "relaxed_in": "r²SCAN+rVV10", "starting_structure": "a measured one from the Crystallography Open Database"}, "values": {"refractive_index_at_long_wavelengths": 1.93, "electronic_permittivity": 3.74, "refractive_index_at_589_nm": 2.01, "refractive_index_at_589_nm_by_polarisation": {"at 38° from a": 1.69, "at 20° from c": 2.05, "at 52° from a": 2.26}, "birefringence_at_long_wavelengths": 0.479, "birefringence_at_589_nm": 0.574, "abbe_number": 14, "onset_of_direct_absorption_at_1_per_μm_eV": 3.3, "onset_above_band_gap_eV": 0.13, "onset_of_direct_absorption_at_10_per_μm_eV": 3.82, "direct_absorption_at_589_nm_per_μm": 0, "efficiency_of_an_ideal_solar_cell_0.5_μm_thick_by_direct_absorption_percent": 2.1}, "ground_state": {"method": "r²SCAN+rVV10", "program": "dft", "energy_above_hull_meV_per_atom": 382, "magnetic_order": "none"}, "notes_on_the_results": {"notes": ["Every transition is moved up by 1.06 eV, which makes the least direct gap 3.30 eV, as in HSE06. The band gap in HSE06 is 3.17 eV, and without phonons nothing is absorbed between the two.", "The transition across r²SCAN+rVV10's least direct gap, at a point near k = (0.29, −0.58, 0.02), is weak: its Kane energy 2|p|²/m is 0.04 eV, as a mean over polarisations. The first transition at that point whose mean Kane energy is 1 eV or more lies 1.11 eV higher.", "The polarisations' onsets lie close together: their spread, from where one reaches 1 per μm to where all do, is 0.04 eV.", "Up to 10 eV, the mean ε₂, smoothed, has peaks of 4.1 at 4.5 eV, 4.8 at 6.2 eV, 3.2 at 6.9 eV and 1.8 at 8.2 eV.", "Sunlight (AM1.5G) offers 1.2 mA/cm² above the band gap of 3.17 eV, of which a film 500 nm thick on a mirror, with no reflection at its front, absorbs 0.8 by direct transitions. With only the radiative loss of a perfect absorber with that gap, a film's efficiency would be 2.1%.", "The remaining notes are on the crystal's structure and ground state.", "Its volume ends 5% smaller than in the measured structure from which it began. The calculation leaves out thermal and zero-point expansion."]}, "run_times": {"this_property": ["HSE06 single point with band energies (56 atoms, 18 k-points, bands at 7 k-points): 62 s on 32 vCPUs (AMD EPYC).", "r²SCAN+rVV10 single point with independent-particle optics, 2 runs (56 atoms, 36 k-points): 38 s (1 k-point for the optics, 73 empty bands) and 10 min (139 empty bands) on 16 vCPUs (AMD EPYC).", "Together these used 3.5 vCPU-hours."]}}